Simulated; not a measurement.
{"formula": "TiPd", "space_group": "Pmma", "property": "relaxed structure and ground state", "method": {"name": "LAK", "program": "VASP 6.6.1", "in_general": "The crystal is relaxed with density functional theory in VASP, a plane-wave PAW code, using LAK, a meta-GGA functional, with spin. DFT starts from a learned potential's guess (PET-MAD or PET-OMat) where that lies near the starting structure, and from the starting structure too where the guess goes far. A few collinear magnetic orders are tried wherever a moment survives, and the relaxation keeps the starting symmetry unless such an order lowers it. All this is at 0 K, for perfectly ordered crystals, without zero-point energy, spin–orbit coupling, a Hubbard U or long-range dispersion forces. VASP gives the energies, forces and stresses, and our own optimiser moves the atoms and the cell, with the stress corrected for the finite cutoff."}, "structure": {"cell": {"a": 4.567, "b": 2.886, "c": 4.959}, "sites": [["Ti", "2e", 0.25, 0, 0.1877], ["Pd", "2f", 0.25, 0.5, 0.6798]], "relaxed_in": "LAK", "starting_structure": "a calculated one from the Materials Project", "before_relaxation": {"space_group": "Pmma", "cell": {"a": 4.57, "b": 2.775, "c": 4.876}, "sites": [["Ti", "2e", 0.25, 0, 0.2025], ["Pd", "2f", 0.25, 0.5, 0.6866]]}}, "values": {"volume_Å3_per_atom": 16.34, "density_g_per_cm3": 7.84, "formation_energy_eV_per_atom": -0.409, "band_gap_eV": 0.0, "magnetic_order": "antiferromagnetic", "net_spin_moment_μB_per_formula_unit": 0.0, "largest_atomic_spin_moment_μB": 0.79}, "notes_on_the_results": {"notes": ["Relaxed TiPd: space group Pmma, 4 atoms in the primitive cell, 16.34 Å³ per atom, 7.84 g/cm³", "Neighbours: Ti has 8 Pd (4 at 2.78, 2 at 2.83 and 2 at 2.90 Å) and 4 Ti (2 at 2.89 and 2 at 2.95 Å) [anticuboctahedron]. Pd has 8 Ti (4 at 2.78, 2 at 2.83 and 2 at 2.90 Å) and 4 Pd (2 at 2.89 and 2 at 2.90 Å) [anticuboctahedron].", "Formation energy: −0.409 eV per atom, from ω-Ti (space group P6/mmm, ferrimagnetic in LAK, unlike the real metal; LAK puts this form 16 meV per atom lower than hcp Ti) and fcc Pd (space group Fm-3m, ferromagnetic in LAK, unlike the real metal).", "Magnetism: antiferromagnetic, with no net moment. Spins are parallel out to 2.95 Å, and opposed in all of the Ti–Ti pairs at 3.85 Å and in none at 4.12 Å. The spins form (001) layers 1.9 to 3.1 Å apart, two up and two down. The moments within atomic spheres, whose radii are about 0.4 of each atom's shortest bond and so grow with it, are Ti ±0.79, Pd ±0.03 μB.", "This is the lowest state found from 14 collinear starts. On the structure relaxed from parallel spins, rougher runs with fewer k-points give the states these energies in meV per Ti, by the share of Ti–Ti pairs that are opposed: this order (none at 2.89 Å, none at 2.94 Å, all at 3.86 Å and all at 4.95 Å), −7.2; parallel, 0; half at 2.89 Å, none at 2.94 Å, none at 3.86 Å and none at 4.95 Å, +0.5; none at 2.89 Å, half at 2.94 Å, half at 3.86 Å and none at 4.95 Å, +40; all at 2.89 Å, none at 2.94 Å, all at 3.86 Å and all at 4.95 Å, +52. With each relaxed and with the full k-points, this state lies 8.1 meV per Ti below parallel spins. The list leaves out further states, from +40 up.", "Band gap (LAK): none, so it is a metal. The density of states at the Fermi level, averaged over about 0.1 eV, is 0.86 per eV per atom."]}, "run_times": {"this_calculation": ["VASP, LAK single point, 13 runs (light settings): from 88 s (4 atoms, 72 k-points, spin-polarised) to 16 min (8 atoms, 192 k-points, spin-polarised) on 4 vCPUs (AMD EPYC), summing to 1.8 h.", "VASP, LAK single point, 8 runs (spin-polarised): from 3.3 min (8 atoms, 192 k-points, light settings) to 51 min (16 atoms, 432 k-points) on 16 vCPUs, summing to 2.1 h.", "The learned potential PET-OMat, finite-difference Hessian to precondition DFT's relaxation, 9 runs: from 6 s (4 atoms) to 19 s (8 atoms) on 4 vCPUs, summing to 97 s.", "VASP, LAK relaxation, 7 runs (spin-polarised): from 6.6 min (4 atoms, 320 k-points, 6 steps) to 48 min (16 atoms, 80 k-points, 6 steps) on 16 vCPUs, summing to 2.6 h.", "VASP, LAK relaxation, 3 runs (spin-polarised): from 23 min (8 atoms, 864 k-points, 3 steps) to 75 min (16 atoms, 432 k-points, 4 steps) on 32 vCPUs, summing to 2.1 h.", "VASP, LAK single point with band energies (8 atoms, 864 k-points, bands at 179 k-points, spin-polarised): 37 min on 16 vCPUs (Intel Xeon).", "Together these used 159 vCPU-hours."]}}